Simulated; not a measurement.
{"material": "Si₀.₅₃₁₂₅Ge₀.₄₆₈₇₅/Si₀.₃₁₂₅Ge₀.₆₈₇₅ on Ge(001)", "family": "junctions of silicon, germanium and tin", "design": {"substrate": "Ge", "face": "001", "first": "Si0.53125Ge0.46875", "second": "Si0.3125Ge0.6875"}, "junction": "Si₀.₅₃₁₂₅Ge₀.₄₆₈₇₅/Si₀.₃₁₂₅Ge₀.₆₈₇₅ on Ge(001)", "substrate": "Ge", "face": "001", "method": "VASP. Each layer is strained to the substrate's lattice and relaxed in r²SCAN+rVV10. Its band edges are HSE06's, plus the shift that spin–orbit coupling gives the valence edge in r²SCAN. A superlattice of the two, relaxed in r²SCAN, lines them up. An alloy's conduction edge is the centre of its lowest unfolded valley. Its valence edge comes from the centre of its cell's three top levels, split again by the standard three-band formula, with its parents' calculated splitting under this strain and the cell's own strength of spin–orbit coupling.", "check_against_measurements": {"summary": "Against 19 measured junctions on (001), the barrier for holes missed by 0.10 eV on average, which passed narrowly. Most were measured by only one laboratory each, 17 have pure silicon as one side, and only three differ in tin, by up to 10%. The four barriers for electrons all join silicon to alloys with at most 35% germanium, so those in germanium-rich or tin alloys are unchecked, as are junctions of germanium with its tin alloys, the (110) face and the gaps.", "properties": {"barrier for holes": {"bar": "met", "least_change_taken_as_resolved": "0.2 eV"}, "barrier for electrons": {"bar": "missed, with only four measured junctions against the six needed, though those were 0.05 eV off on average", "least_change_taken_as_resolved": "0.2 eV"}}}, "limits": "The atoms are at rest and the interfaces abrupt. Each layer is taken as coherent and uniform, whether or not it could be grown so. This method's gaps are mostly too small, by up to about 0.3 eV in cubic III–V compounds, 0.5 in cubic II–VI ones and 0.9 in ZnO, so it can close a narrow gap that is really open. Against the centre of the top levels in cells of 256 atoms, in r²SCAN without spin–orbit coupling, an alloy's valence edge was mostly within 0.04 eV, but up to 0.12 too low in alloys of very unlike anions, whose highest, partly localised level lay up to 0.18 above it. The small cell also mixes the valleys, so the conduction edge can lie 0.3 eV above the cell's lowest level, and is then uncertain by about 0.1.", "definition": "A barrier is the step in energy that a carrier meets in passing from the first layer into the second, as the mean of the superlattice's two interfaces. For electrons it is the second layer's conduction edge less the first's, and for holes the first layer's valence edge less the second's.", "barriers_eV": {"HSE06": {"electrons": 0.221, "holes": -0.092}, "HSE06 with spin–orbit coupling": {"electrons": 0.221, "holes": -0.114}}, "alignment_as_calculated": "of type II, with electrons in the first layer and holes in the second, whose edges lie 0.53 eV apart, though its smaller barrier is near enough to zero for the method's error to change the type", "first_layer": {"material": "Si0.53125Ge0.46875", "cell": "one special quasirandom structure of 32 atoms", "unstrained_a_by_Vegards_law_A": 5.534, "mean_strain_in_plane_percent": 2.1, "strain_along_growth_axis_percent": -1.84, "mean_tensile_stress_in_plane_GPa": 3.5, "mean_bond_lengths_A": {"Ge–Ge": 2.459, "Si–Ge": 2.418, "Si–Si": 2.379}, "band_gap_eV": {"HSE06": 0.663, "HSE06 with spin–orbit coupling": 0.646}, "HSE06_valleys_above_conduction_edge_eV": {"Δ": [0.39, 0.39, 0.0], "X": [0.5, 0.5, 0.16], "L": [0.54, 0.56, 0.55, 0.54], "Γ": [1.48]}, "splitting_of_top_two_valence_bands_from_its_parents_under_this_strain_eV": 0.233, "small_cells_own_highest_level_above_the_valence_edge_eV": -0.004, "structure_before_relaxing": {"cell_A": [[7.99, 0.0, 0.0], [0.0, 7.99, 0.0], [0.0, 0.0, 10.854]], "symbols": ["Ge", "Si", "Si", "Ge", "Ge", "Si", "Ge", "Si", "Ge", "Si", "Si", "Si", "Si", "Si", "Ge", "Ge", "Si", "Ge", "Si", "Si", "Si", "Ge", "Ge", "Ge", "Si", "Ge", "Si", "Ge", "Si", "Ge", "Ge", "Si"], "positions_A": [[0.0, 0.0, 0.678], [1.998, 0.0, 2.035], [1.998, 1.998, 3.392], [0.0, 1.998, 4.749], [0.0, 0.0, 6.106], [1.998, 0.0, 7.462], [1.998, 1.998, 8.819], [0.0, 1.998, 10.176], [0.0, 3.995, 0.678], [1.998, 3.995, 2.035], [1.998, 5.993, 3.392], [0.0, 5.993, 4.749], [0.0, 3.995, 6.106], [1.998, 3.995, 7.462], [1.998, 5.993, 8.819], [0.0, 5.993, 10.176], [3.995, 0.0, 0.678], [5.993, 0.0, 2.035], [5.993, 1.998, 3.392], [3.995, 1.998, 4.749], [3.995, 0.0, 6.106], [5.993, 0.0, 7.462], [5.993, 1.998, 8.819], [3.995, 1.998, 10.176], [3.995, 3.995, 0.678], [5.993, 3.995, 2.035], [5.993, 5.993, 3.392], [3.995, 5.993, 4.749], [3.995, 3.995, 6.106], [5.993, 3.995, 7.462], [5.993, 5.993, 8.819], [3.995, 5.993, 10.176]]}, "structure_after_relaxing": {"cell_A": [[7.99, 0.0, 0.0], [0.0, 7.99, 0.0], [0.0, 0.0, 10.865]], "symbols": ["Ge", "Si", "Si", "Ge", "Ge", "Si", "Ge", "Si", "Ge", "Si", "Si", "Si", "Si", "Si", "Ge", "Ge", "Si", "Ge", "Si", "Si", "Si", "Ge", "Ge", "Ge", "Si", "Ge", "Si", "Ge", "Si", "Ge", "Ge", "Si"], "positions_A": [[0.031, 0.031, 0.701], [2.024, -0.001, 2.068], [2.04, 2.001, 3.373], [0.016, 2.024, 4.719], [0.031, -0.03, 6.088], [2.027, 0.001, 7.443], [1.978, 2.002, 8.792], [0.016, 1.998, 10.184], [0.031, 3.964, 0.7], [2.028, 3.995, 2.062], [1.982, 5.988, 3.374], [0.015, 5.966, 4.72], [0.031, 4.024, 6.087], [2.002, 3.996, 7.421], [2.041, 5.989, 8.792], [0.017, 5.993, 10.184], [3.965, -0.029, 0.703], [5.965, -0.001, 2.071], [5.953, 2.001, 3.427], [3.98, 1.998, 4.754], [3.965, 0.029, 6.091], [5.962, 0.001, 7.445], [6.01, 2.003, 8.852], [3.976, 2.001, 10.236], [3.964, 4.025, 0.702], [5.961, 3.995, 2.064], [6.01, 5.988, 3.428], [3.98, 5.992, 4.755], [3.965, 3.967, 6.09], [5.989, 3.995, 7.421], [5.95, 5.988, 8.852], [3.977, 5.989, 10.233]]}}, "second_layer": {"material": "Si0.3125Ge0.6875", "cell": "one special quasirandom structure of 32 atoms", "unstrained_a_by_Vegards_law_A": 5.582, "mean_strain_in_plane_percent": 1.22, "strain_along_growth_axis_percent": -1.11, "mean_tensile_stress_in_plane_GPa": 2.0, "mean_bond_lengths_A": {"Ge–Ge": 2.453, "Si–Ge": 2.413, "Si–Si": 2.375}, "band_gap_eV": {"HSE06": 0.791, "HSE06 with spin–orbit coupling": 0.753}, "HSE06_valleys_above_conduction_edge_eV": {"Δ": [0.24, 0.24, 0.0], "X": [0.36, 0.34, 0.11], "L": [0.24, 0.24, 0.24, 0.25], "Γ": [0.84]}, "splitting_of_top_two_valence_bands_from_its_parents_under_this_strain_eV": 0.125, "small_cells_own_highest_level_above_the_valence_edge_eV": 0.003, "structure_before_relaxing": {"cell_A": [[7.99, 0.0, 0.0], [0.0, 7.99, 0.0], [0.0, 0.0, 11.038]], "symbols": ["Si", "Si", "Ge", "Ge", "Si", "Ge", "Si", "Si", "Si", "Ge", "Ge", "Ge", "Ge", "Ge", "Si", "Ge", "Ge", "Ge", "Ge", "Si", "Ge", "Ge", "Ge", "Ge", "Ge", "Ge", "Ge", "Ge", "Ge", "Ge", "Si", "Si"], "positions_A": [[0.0, 0.0, 0.69], [1.998, 0.0, 2.07], [1.998, 1.998, 3.449], [0.0, 1.998, 4.829], [0.0, 0.0, 6.209], [1.998, 0.0, 7.588], [1.998, 1.998, 8.968], [0.0, 1.998, 10.348], [0.0, 3.995, 0.69], [1.998, 3.995, 2.07], [1.998, 5.993, 3.449], [0.0, 5.993, 4.829], [0.0, 3.995, 6.209], [1.998, 3.995, 7.588], [1.998, 5.993, 8.968], [0.0, 5.993, 10.348], [3.995, 0.0, 0.69], [5.993, 0.0, 2.07], [5.993, 1.998, 3.449], [3.995, 1.998, 4.829], [3.995, 0.0, 6.209], [5.993, 0.0, 7.588], [5.993, 1.998, 8.968], [3.995, 1.998, 10.348], [3.995, 3.995, 0.69], [5.993, 3.995, 2.07], [5.993, 5.993, 3.449], [3.995, 5.993, 4.829], [3.995, 3.995, 6.209], [5.993, 3.995, 7.588], [5.993, 5.993, 8.968], [3.995, 5.993, 10.348]]}, "structure_after_relaxing": {"cell_A": [[7.99, 0.0, 0.0], [0.0, 7.99, 0.0], [0.0, 0.0, 11.04]], "symbols": ["Si", "Si", "Ge", "Ge", "Si", "Ge", "Si", "Si", "Si", "Ge", "Ge", "Ge", "Ge", "Ge", "Si", "Ge", "Ge", "Ge", "Ge", "Si", "Ge", "Ge", "Ge", "Ge", "Ge", "Ge", "Ge", "Ge", "Ge", "Ge", "Si", "Si"], "positions_A": [[0.03, 0.026, 0.678], [1.975, 0.001, 2.035], [2.017, 1.966, 3.438], [0.004, 1.967, 4.86], [0.004, -0.007, 6.237], [1.97, 0.003, 7.625], [1.962, 1.994, 8.997], [0.031, 1.994, 10.377], [0.006, 3.969, 0.658], [1.97, 3.994, 2.042], [1.981, 6.024, 3.413], [0.009, 6.025, 4.854], [0.008, 4.004, 6.231], [1.997, 3.992, 7.648], [2.016, 5.997, 8.991], [0.005, 5.995, 10.357], [3.965, -0.031, 0.671], [6.017, 0.006, 2.03], [5.973, 1.992, 3.462], [3.99, 1.992, 4.825], [3.99, 0.027, 6.212], [6.018, -0.024, 7.603], [6.03, 1.989, 9.003], [3.965, 1.989, 10.327], [3.991, 4.025, 0.649], [6.021, 3.989, 2.036], [6.01, 5.997, 3.436], [3.987, 5.998, 4.815], [3.984, 3.968, 6.204], [5.99, 4.019, 7.623], [5.975, 6.001, 8.997], [3.991, 6.001, 10.307]]}}, "superlattice_before_relaxing": {"cell_A": [[7.99, 0.0, 0.0], [0.0, 7.99, 0.0], [0.0, 0.0, 32.857]], "symbols": ["Ge", "Si", "Si", "Ge", "Ge", "Si", "Ge", "Si", "Ge", "Si", "Si", "Si", "Si", "Si", "Ge", "Ge", "Si", "Ge", "Si", "Si", "Si", "Ge", "Ge", "Ge", "Si", "Ge", "Si", "Ge", "Si", "Ge", "Ge", "Si", "Ge", "Si", "Si", "Ge", "Ge", "Si", "Si", "Si", "Si", "Ge", "Si", "Si", "Si", "Ge", "Si", "Ge", "Si", "Si", "Ge", "Ge", "Si", "Ge", "Si", "Si", "Si", "Ge", "Ge", "Ge", "Ge", "Ge", "Si", "Ge", "Ge", "Ge", "Ge", "Si", "Ge", "Ge", "Ge", "Ge", "Ge", "Ge", "Ge", "Ge", "Ge", "Ge", "Si", "Si", "Si", "Si", "Ge", "Ge", "Si", "Ge", "Ge", "Ge", "Ge", "Ge", "Ge", "Si", "Ge", "Ge", "Ge", "Ge"], "positions_A": [[0.031, 0.031, 0.701], [2.024, 7.989, 2.068], [2.04, 2.001, 3.373], [0.016, 2.024, 4.719], [0.031, 7.96, 6.088], [2.027, 0.001, 7.443], [1.978, 2.002, 8.792], [0.016, 1.998, 10.184], [0.031, 3.964, 0.7], [2.028, 3.995, 2.062], [1.982, 5.988, 3.374], [0.015, 5.966, 4.72], [0.031, 4.024, 6.087], [2.002, 3.996, 7.421], [2.041, 5.989, 8.792], [0.017, 5.993, 10.184], [3.965, 7.961, 0.703], [5.965, 7.989, 2.071], [5.953, 2.001, 3.427], [3.98, 1.998, 4.754], [3.965, 0.029, 6.091], [5.962, 0.001, 7.445], [6.01, 2.003, 8.852], [3.976, 2.001, 10.236], [3.964, 4.025, 0.702], [5.961, 3.995, 2.064], [6.01, 5.988, 3.428], [3.98, 5.992, 4.755], [3.965, 3.967, 6.09], [5.989, 3.995, 7.421], [5.95, 5.988, 8.852], [3.977, 5.989, 10.233], [0.031, 0.031, 11.566], [2.024, 7.989, 12.932], [2.04, 2.001, 14.238], [0.016, 2.024, 15.583], [0.031, 3.964, 11.565], [2.028, 3.995, 12.926], [1.982, 5.988, 14.238], [0.015, 5.966, 15.584], [3.965, 7.961, 11.567], [5.965, 7.989, 12.936], [5.953, 2.001, 14.292], [3.98, 1.998, 15.619], [3.964, 4.025, 11.566], [5.961, 3.995, 12.929], [6.01, 5.988, 14.292], [3.98, 5.992, 15.619], [0.03, 0.026, 16.974], [1.975, 0.001, 18.332], [2.017, 1.966, 19.735], [0.004, 1.967, 21.157], [0.004, 7.984, 22.534], [1.97, 0.003, 23.922], [1.962, 1.994, 25.294], [0.031, 1.994, 26.674], [0.006, 3.969, 16.954], [1.97, 3.994, 18.338], [1.981, 6.024, 19.71], [0.009, 6.025, 21.15], [0.008, 4.004, 22.528], [1.997, 3.992, 23.945], [2.016, 5.997, 25.288], [0.005, 5.995, 26.653], [3.965, 7.96, 16.968], [6.017, 0.006, 18.327], [5.973, 1.992, 19.759], [3.99, 1.992, 21.121], [3.99, 0.027, 22.509], [6.018, 7.966, 23.9], [6.03, 1.989, 25.3], [3.965, 1.989, 26.624], [3.991, 4.025, 16.946], [6.021, 3.989, 18.333], [6.01, 5.997, 19.733], [3.987, 5.998, 21.112], [3.984, 3.968, 22.501], [5.99, 4.019, 23.92], [5.975, 6.001, 25.293], [3.991, 6.001, 26.603], [0.03, 0.026, 28.015], [1.975, 0.001, 29.372], [2.017, 1.966, 30.775], [0.004, 1.967, 32.197], [0.006, 3.969, 27.995], [1.97, 3.994, 29.378], [1.981, 6.024, 30.75], [0.009, 6.025, 32.191], [3.965, 7.96, 28.008], [6.017, 0.006, 29.367], [5.973, 1.992, 30.799], [3.99, 1.992, 32.161], [3.991, 4.025, 27.986], [6.021, 3.989, 29.373], [6.01, 5.997, 30.773], [3.987, 5.998, 32.152]]}, "superlattice_after_relaxing": {"cell_A": [[7.99, 0.0, 0.0], [0.0, 7.99, 0.0], [0.0, 0.0, 32.857]], "symbols": ["Ge", "Si", "Si", "Ge", "Ge", "Si", "Ge", "Si", "Ge", "Si", "Si", "Si", "Si", "Si", "Ge", "Ge", "Si", "Ge", "Si", "Si", "Si", "Ge", "Ge", "Ge", "Si", "Ge", "Si", "Ge", "Si", "Ge", "Ge", "Si", "Ge", "Si", "Si", "Ge", "Ge", "Si", "Si", "Si", "Si", "Ge", "Si", "Si", "Si", "Ge", "Si", "Ge", "Si", "Si", "Ge", "Ge", "Si", "Ge", "Si", "Si", "Si", "Ge", "Ge", "Ge", "Ge", "Ge", "Si", "Ge", "Ge", "Ge", "Ge", "Si", "Ge", "Ge", "Ge", "Ge", "Ge", "Ge", "Ge", "Ge", "Ge", "Ge", "Si", "Si", "Si", "Si", "Ge", "Ge", "Si", "Ge", "Ge", "Ge", "Ge", "Ge", "Ge", "Si", "Ge", "Ge", "Ge", "Ge"], "positions_A": [[0.024, 0.011, 0.727], [2.033, 7.995, 2.064], [2.04, 2.002, 3.373], [0.017, 2.026, 4.718], [0.031, 7.956, 6.078], [2.027, 0.0, 7.437], [1.978, 2.004, 8.786], [0.017, 1.999, 10.177], [0.031, 3.982, 0.715], [2.039, 3.989, 2.052], [1.996, 5.986, 3.362], [0.016, 5.964, 4.699], [0.031, 4.028, 6.079], [2.002, 3.997, 7.414], [2.042, 5.988, 8.787], [0.017, 5.993, 10.176], [3.971, 8.01, 0.69], [5.956, 7.996, 2.08], [5.954, 2.004, 3.432], [3.98, 2.0, 4.753], [3.965, 0.03, 6.087], [5.962, 0.0, 7.441], [6.011, 2.004, 8.848], [3.976, 2.005, 10.237], [3.964, 3.974, 0.667], [5.95, 3.988, 2.057], [5.996, 5.984, 3.419], [3.98, 5.991, 4.758], [3.965, 3.966, 6.088], [5.989, 3.997, 7.417], [5.948, 5.988, 8.85], [3.976, 5.987, 10.235], [0.034, 0.032, 11.553], [2.019, 7.989, 12.929], [2.031, 1.998, 14.237], [0.013, 1.993, 15.6], [0.032, 3.965, 11.556], [2.016, 3.997, 12.932], [1.966, 5.993, 14.243], [0.013, 5.999, 15.624], [3.962, 7.96, 11.567], [5.971, 7.989, 12.921], [5.963, 1.992, 14.282], [3.986, 1.995, 15.584], [3.964, 4.027, 11.58], [5.973, 3.998, 12.934], [6.027, 5.999, 14.288], [3.986, 5.996, 15.577], [0.031, -0.014, 16.968], [1.973, 0.009, 18.33], [2.004, 1.965, 19.743], [0.004, 1.966, 21.172], [0.004, 7.978, 22.536], [1.968, 0.002, 23.926], [1.959, 1.992, 25.3], [0.031, 1.994, 26.685], [0.006, 4.011, 16.945], [1.966, 3.986, 18.338], [1.989, 6.025, 19.702], [0.011, 6.026, 21.141], [0.009, 4.008, 22.529], [1.996, 3.992, 23.949], [2.015, 5.997, 25.293], [0.004, 5.995, 26.663], [3.964, 8.019, 16.968], [6.018, 0.007, 18.325], [5.986, 1.992, 19.761], [3.991, 1.993, 21.115], [3.989, 0.03, 22.51], [6.02, 7.964, 23.9], [6.034, 1.988, 25.303], [3.965, 1.986, 26.625], [3.991, 3.968, 16.957], [6.026, 3.989, 18.334], [6.001, 5.999, 19.732], [3.984, 5.998, 21.118], [3.985, 3.965, 22.504], [5.992, 4.019, 23.924], [5.976, 6.001, 25.296], [3.992, 6.003, 26.601], [0.029, 0.025, 28.029], [1.98, -0.003, 29.379], [2.034, 1.968, 30.769], [0.011, 1.992, 32.156], [0.004, 3.968, 28.009], [1.981, 3.997, 29.378], [1.988, 6.021, 30.76], [0.009, 5.997, 32.189], [3.966, 7.956, 28.011], [6.012, 0.004, 29.381], [5.954, 1.995, 30.81], [3.98, 1.99, 32.203], [3.992, 4.027, 27.977], [6.009, 3.989, 29.379], [6.001, 5.993, 30.788], [3.984, 5.999, 32.188]]}, "run_times": ["r²SCAN+rVV10 relaxation of a strained layer in VASP, 2 runs (32 atoms): 1,410 to 2,199 s each on 16 vCPUs (AMD EPYC).", "r²SCAN and HSE06 levels of a strained layer in VASP, 2 runs (32 atoms): 2,364 to 2,738 s each on 16 vCPUs (AMD EPYC).", "r²SCAN levels of a strained layer, without and with spin–orbit coupling, in VASP, 2 runs (32 atoms): 621 to 816 s each on 16 vCPUs (AMD EPYC).", "r²SCAN relaxation of the superlattice in VASP (96 atoms): 1,593 s on 60 vCPUs (Intel Xeon)."]}